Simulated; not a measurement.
{"formula": "Ga2O3", "space_group": "C2/m", "property": "Bader charges", "method": {"name": "r²SCAN, with Bader's analysis of the density", "program": "our DFT code", "known_error": "In our tests on over 100 crystals, our DFT code's and VASP's mean charges of an element differed by 0.01 e in the median, and by about 0.3 e at most, in perchlorates, where our DFT code's match a calculation with all the electrons."}, "notes": ["Sites are numbered by element in the order of the structure's list, and are given only where an element's atoms differ by 0.05 e or more.", "A Bader charge is not an oxidation state: in a salt it's usually smaller, and in an alloy it also counts how the atoms share the space.", "Our own script averages the atoms' charges, and gives any maximum of the density on a bond between two like atoms of a non-metal or metalloid to those atoms.", "The remaining notes are on the crystal's structure and ground state.", "The gap in r²SCAN is typically 20 to 30% too narrow, by our tests."], "values": {"mean_charges_e": {"Ga": 1.99, "O": -1.32}, "charges_of_unlike_sites_e": {"Ga1": 1.95, "Ga2": 2.02}, "mean_basin_volumes_Å3": {"Ga": 7.8, "O": 12.3}}, "structure": {"cell": {"a": 12.257, "b": 3.039, "c": 5.808, "beta": 103.8}, "sites": [["Ga", "4i", 0.0905, 0, 0.2948], ["Ga", "4i", 0.3413, 0, 0.1855], ["O", "4i", 0.1642, 0, 0.6091], ["O", "4i", 0.1733, 0, 0.0635], ["O", "4i", 0.4963, 0, 0.7562]], "relaxed_in": "r²SCAN", "starting_structure": "a measured one from the Crystallography Open Database"}, "ground_state": {"method": "r²SCAN", "program": "our DFT code", "energy_above_hull_meV_per_atom": 0, "magnetic_order": "none"}, "run_times": {"this_property": ["Our DFT code, r²SCAN single point with Bader charges (10 atoms, 405 k-points): 42 s on 4 vCPUs (Intel Xeon)."]}}